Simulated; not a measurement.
{"material": "amorphous Y₀.₈Ga₀.₂O₀.₉₁N₀.₃₉ on 4H-SiC", "family": "amorphous insulators on GaN and silicon carbide", "design": {"channel": "4H-SiC", "host": "Y", "guest": "Ga", "share": 0.2, "nitrogen": 0.3}, "what": "one cell of amorphous Y₀.₈Ga₀.₂O₀.₉₁N₀.₃₉", "formula": "Ga9Y37N18O42", "method": "Quenched from the melt with the learned potential PET-MAD, which also gave the vibrations, and relaxed with its cell in r²SCAN (our DFT code). The gap with vibrations is from one snapshot, so its difference from the gap at rest is noisy. A gap is at Γ. It passes over one filled level for every 20 anions, and up to as many empty ones that are spread over fewer than ten atoms. The optical permittivity is from r²SCAN in VASP.", "check_against_measurements": {"summary": "Barriers for holes were compared with 18 photoemission values from three groups, mostly of simple oxides on GaN. A change of insulator within one group's values was 0.63 eV off, against 1.03 eV for predicting no change, but among the metal oxides alone it was hardly better than predicting no change. Barriers for electrons failed the same check (1.6 eV off, no better than no change), and oxynitrides, the interface's own dipole and the other properties are unchecked.", "properties": {"barrier for holes": {"bar": "missed, with an error in a change of 0.63 eV, where 0.5 was allowed and predicting no change gives 1.03", "least_change_taken_as_resolved": "0.65 eV"}}, "failed": {"barrier for electrons": "an error in a change of 1.63 eV, against a bar of 0.50 and 1.60 for predicting no change"}}, "known_limit": "Against 12 measured cases on GaN and SiC, ten of this method's conduction edges were within about 0.8 eV, as often high as low. MgO's was about 3 eV too low, and that of an oxide of Al and Ti 1.5 eV too high. So a change in the barrier for electrons between insulators was no better than predicting none.", "caveats": ["By our own rule, a cell is partly crystallised if its cations' strongest Bragg peak is over half a perfect crystal's. Glassy ones have 0.15 to 0.4 of it, and some lie between.", "The hybrid's gaps of these glasses can miss those of real films by about 2 eV either way. Silica's is 9.9 eV against a measured 8.9 (Afanas'ev and Stesmans, 2000), and MgO's barriers on GaN are 2.3 eV for holes and 0.1 for electrons, against a measured 1.2 and 2.8 (Supardan and colleagues, 2019)."], "quench_ps": 14.1, "partly_crystallised": false, "density_g_cm3": 5.069, "optical_permittivity_zz": 4.472, "gap_ev": {"r2scan": 2.852, "hse06": 3.624, "dielectric_dependent_pbe0": 4.142, "dielectric_dependent_pbe0_with_vibrations": 3.828}, "cations": {"Ga": {"anions_around": 4.0, "median_bond_angstrom": 1.916}, "Y": {"anions_around": 5.946, "median_bond_angstrom": 2.318}}, "largest_force_left_ev_angstrom": 0.053, "structure_from_learned_potential": {"lattice_angstrom": [[11.67, 0.0, 0.0], [0.0, 11.67, 0.0], [0.0, 0.0, 11.67]], "sites_fractional": [["O", 0.6916, 0.0429, 0.2174], ["Ga", 0.1595, 0.778, 0.2631], ["Y", 0.4736, 0.7031, 0.9182], ["Y", 0.475, 0.7715, 0.6436], ["Ga", 0.3432, 0.9393, 0.1544], ["Y", 0.672, 0.6847, 0.3518], ["O", 0.3479, 0.6435, 0.5574], ["O", 0.3417, 0.7479, 0.792], ["O", 0.1214, 0.4404, 0.3165], ["N", 0.838, 0.9445, 0.8845], ["O", 0.9873, 0.524, 0.1203], ["O", 0.3659, 0.2105, 0.3243], ["Y", 0.3183, 0.453, 0.9241], ["Y", 0.1952, 0.2612, 0.4053], ["N", 0.132, 0.1987, 0.8106], ["Y", 0.5511, 0.1281, 0.3259], ["Ga", 0.5451, 0.3652, 0.0361], ["Y", 0.9972, 0.3369, 0.1566], ["Ga", 0.8908, 0.1887, 0.3784], ["Y", 0.4143, 0.0576, 0.6151], ["O", 0.1563, 0.2417, 0.1996], ["O", 0.8893, 0.7066, 0.9856], ["O", 0.836, 0.7273, 0.6695], ["N", 0.0137, 0.8046, 0.3322], ["N", 0.3986, 0.8618, 0.0237], ["Y", 0.4406, 0.6044, 0.1762], ["Y", 0.9289, 0.6958, 0.1801], ["N", 0.53, 0.5314, 0.0115], ["O", 0.6492, 0.7592, 0.9736], ["Y", 0.712, 0.5845, 0.0325], ["N", 0.2588, 0.447, 0.7381], ["O", 0.7706, 0.5838, 0.2106], ["Y", 0.2092, 0.749, 0.6511], ["O", 0.3244, 0.989, 0.7722], ["O", 0.7844, 0.8314, 0.1504], ["Y", 0.9865, 0.5541, 0.9297], ["N", 0.011, 0.4201, 0.7731], ["Y", 0.688, 0.9376, 0.5267], ["Y", 0.9717, 0.063, 0.9479], ["N", 0.6584, 0.2963, 0.9352], ["O", 0.0476, 0.113, 0.3695], ["Y", 0.7274, 0.5851, 0.7194], ["N", 0.9319, 0.259, 0.9834], ["Y", 0.9613, 0.8172, 0.7809], ["Y", 0.6775, 0.2493, 0.5811], ["O", 0.3098, 0.6216, 0.0155], ["O", 0.5071, 0.1254, 0.7747], ["O", 0.5922, 0.0354, 0.9873], ["N", 0.0656, 0.8803, 0.6193], ["Y", 0.6745, 0.0315, 0.816], ["Y", 0.9411, 0.4374, 0.5679], ["O", 0.5973, 0.9059, 0.6946], ["O", 0.6143, 0.3111, 0.4154], ["O", 0.3449, 0.4369, 0.1835], ["O", 0.1029, 0.3317, 0.5527], ["O", 0.7878, 0.8226, 0.4076], ["Y", 0.4157, 0.4782, 0.6346], ["Y", 0.2145, 0.5485, 0.4422], ["O", 0.1135, 0.7265, 0.1111], ["Y", 0.4614, 0.3806, 0.3397], ["Y", 0.2114, 0.781, 0.9491], ["O", 0.1472, 0.4168, 0.9972], ["O", 0.766, 0.1692, 0.7308], ["O", 0.5357, 0.3431, 0.6874], ["Y", 0.7491, 0.4169, 0.3356], ["N", 0.0987, 0.6747, 0.8228], ["O", 0.8004, 0.5204, 0.8806], ["O", 0.8272, 0.5645, 0.452], ["O", 0.3342, 0.4058, 0.4767], ["O", 0.2318, 0.1059, 0.5521], ["O", 0.285, 0.0744, 0.0809], ["Ga", 0.7951, 0.8344, 0.9879], ["Y", 0.5928, 0.9017, 0.1254], ["Y", 0.4011, 0.8176, 0.371], ["Y", 0.8144, 0.3261, 0.8298], ["O", 0.3291, 0.881, 0.5411], ["N", 0.2366, 0.9221, 0.2794], ["O", 0.5618, 0.7893, 0.4773], ["Y", 0.34, 0.2502, 0.1363], ["N", 0.5558, 0.2778, 0.1762], ["N", 0.411, 0.2867, 0.9514], ["O", 0.5392, 0.7516, 0.2368], ["O", 0.4667, 0.9699, 0.2563], ["N", 0.2788, 0.6661, 0.2941], ["Y", 0.9371, 0.728, 0.5006], ["Ga", 0.1542, 0.3192, 0.7012], ["Ga", 0.5298, 0.2732, 0.8317], ["Y", 0.4067, 0.0522, 0.9253], ["N", 0.844, 0.2704, 0.2432], ["O", 0.5633, 0.5316, 0.3181], ["O", 0.8176, 0.0599, 0.4345], ["O", 0.5425, 0.6181, 0.7303], ["N", 0.0805, 0.6035, 0.5733], ["O", 0.9644, 0.0189, 0.1258], ["Y", 0.1798, 0.5406, 0.16], ["Ga", 0.062, 0.3106, 0.9007], ["N", 0.5704, 0.0838, 0.5099], ["O", 0.0937, 0.9309, 0.881], ["Ga", 0.1179, 0.5417, 0.7246], ["Y", 0.8565, 0.9527, 0.2817], ["Y", 0.1429, 0.9627, 0.4599], ["Y", 0.7164, 0.193, 0.1009], ["Y", 0.1256, 0.0621, 0.196], ["Y", 0.1575, 0.0336, 0.7266], ["O", 0.7736, 0.4186, 0.6623], ["O", 0.8477, 0.3044, 0.4778]]}, "structure_after_r2scan": {"lattice_angstrom": [[11.619, -0.103, -0.31], [-0.103, 11.721, 0.146], [-0.31, 0.146, 11.656]], "sites_fractional": [["O", 0.6952, 0.0435, 0.2226], ["Ga", 0.1622, 0.7775, 0.2627], ["Y", 0.4633, 0.7211, 0.9362], ["Y", 0.4799, 0.7558, 0.6402], ["Ga", 0.3398, 0.9484, 0.1552], ["Y", 0.6785, 0.6771, 0.3571], ["O", 0.341, 0.6371, 0.5604], ["O", 0.3539, 0.7409, 0.7879], ["O", 0.1149, 0.4471, 0.308], ["N", 0.8352, 0.9434, 0.8782], ["O", 0.9906, 0.5257, 0.1049], ["O", 0.3685, 0.2116, 0.3136], ["Y", 0.3282, 0.4618, 0.9276], ["Y", 0.1986, 0.2516, 0.4156], ["N", 0.1253, 0.1977, 0.815], ["Y", 0.5551, 0.1296, 0.3283], ["Ga", 0.5486, 0.3669, 0.0433], ["Y", 0.9986, 0.3417, 0.1629], ["Ga", 0.89, 0.1836, 0.3843], ["Y", 0.4263, 0.0406, 0.6209], ["O", 0.1494, 0.2391, 0.2143], ["O", 0.8828, 0.7073, 0.9829], ["O", 0.8253, 0.7559, 0.656], ["N", 0.0186, 0.7958, 0.3321], ["N", 0.3902, 0.8726, 0.0265], ["Y", 0.446, 0.6021, 0.182], ["Y", 0.9272, 0.692, 0.1766], ["N", 0.5213, 0.5347, 0.0102], ["O", 0.6447, 0.7643, 0.9758], ["Y", 0.7083, 0.5813, 0.0142], ["N", 0.2598, 0.4485, 0.7428], ["O", 0.7689, 0.577, 0.2046], ["Y", 0.2121, 0.7485, 0.6532], ["O", 0.3188, 0.9883, 0.7771], ["O", 0.7899, 0.8346, 0.1491], ["Y", 0.978, 0.5616, 0.9202], ["N", 0.0145, 0.4217, 0.777], ["Y", 0.6963, 0.9276, 0.5316], ["Y", 0.9685, 0.0683, 0.9382], ["N", 0.6609, 0.3103, 0.9411], ["O", 0.0458, 0.0972, 0.3696], ["Y", 0.7368, 0.5841, 0.6772], ["N", 0.9351, 0.263, 0.9858], ["Y", 0.958, 0.8249, 0.7765], ["Y", 0.679, 0.2457, 0.5859], ["O", 0.3044, 0.6289, 0.0192], ["O", 0.5036, 0.1279, 0.7807], ["O", 0.5943, 0.0409, 0.9916], ["N", 0.0691, 0.8794, 0.6169], ["Y", 0.6668, 0.028, 0.819], ["Y", 0.939, 0.4314, 0.5648], ["O", 0.5801, 0.9094, 0.6937], ["O", 0.6062, 0.3052, 0.422], ["O", 0.3466, 0.4389, 0.1873], ["O", 0.1002, 0.3241, 0.5543], ["O", 0.7895, 0.8242, 0.4025], ["Y", 0.4154, 0.4709, 0.6361], ["Y", 0.2082, 0.548, 0.4423], ["O", 0.1104, 0.734, 0.1085], ["Y", 0.4527, 0.3785, 0.3465], ["Y", 0.2039, 0.7906, 0.9539], ["O", 0.1708, 0.3965, 0.0127], ["O", 0.7654, 0.1682, 0.7466], ["O", 0.5362, 0.3359, 0.6855], ["Y", 0.7271, 0.3962, 0.3125], ["N", 0.0976, 0.6797, 0.82], ["O", 0.7964, 0.5311, 0.8594], ["O", 0.8121, 0.5769, 0.4836], ["O", 0.3265, 0.3996, 0.4768], ["O", 0.24, 0.1026, 0.5487], ["O", 0.2755, 0.0814, 0.0805], ["Ga", 0.7939, 0.837, 0.9868], ["Y", 0.5973, 0.9054, 0.1312], ["Y", 0.4088, 0.8173, 0.3672], ["Y", 0.8112, 0.3321, 0.833], ["O", 0.3332, 0.8737, 0.5374], ["N", 0.2387, 0.922, 0.2779], ["O", 0.5698, 0.7803, 0.4787], ["Y", 0.3128, 0.2622, 0.1286], ["N", 0.5907, 0.298, 0.189], ["N", 0.4149, 0.2883, 0.9567], ["O", 0.5418, 0.7525, 0.2379], ["O", 0.4706, 0.972, 0.2543], ["N", 0.2833, 0.6656, 0.2935], ["Y", 0.9407, 0.7344, 0.5033], ["Ga", 0.1518, 0.3216, 0.7081], ["Ga", 0.5315, 0.2768, 0.8355], ["Y", 0.4017, 0.0631, 0.9285], ["N", 0.8502, 0.2625, 0.2436], ["O", 0.5617, 0.5283, 0.3242], ["O", 0.8233, 0.0523, 0.4417], ["O", 0.5568, 0.5977, 0.6954], ["N", 0.0775, 0.6001, 0.5727], ["O", 0.959, 0.0201, 0.1174], ["Y", 0.1826, 0.5468, 0.1553], ["Ga", 0.0665, 0.312, 0.9075], ["N", 0.5766, 0.0757, 0.5113], ["O", 0.0893, 0.9373, 0.8773], ["Ga", 0.1191, 0.543, 0.7272], ["Y", 0.862, 0.9541, 0.2849], ["Y", 0.1539, 0.955, 0.4586], ["Y", 0.7249, 0.1913, 0.1004], ["Y", 0.1197, 0.0609, 0.197], ["Y", 0.1555, 0.04, 0.722], ["O", 0.7786, 0.4064, 0.657], ["O", 0.8425, 0.2995, 0.4736]]}, "run_times": ["r²SCAN and HSE06 on the channel's crystal in our DFT code (8 atoms): 8 s on 16 vCPUs (Intel Xeon).", "melt, quench and vibrations of the glass with PET-MAD, 6 runs (106 atoms): 1,852 to 4,318 s each on 4 vCPUs (AMD EPYC).", "r²SCAN relaxation of the glass in our DFT code, 6 runs (106 atoms): 170 to 486 s each on 16 vCPUs (Intel Xeon).", "levels of the glass in our DFT code, once with HSE06 and twice with dielectric-dependent PBE0, 6 runs (106 atoms): 339 to 698 s each on 16 vCPUs (Intel Xeon).", "melt and quench of the insulator on the channel with PET-MAD, 10 runs (282 atoms): 1,241 to 2,093 s each on 16 vCPUs (AMD EPYC).", "r²SCAN relaxation of the stack in our DFT code, 10 runs (378 atoms): 230 to 674 s each on 16 vCPUs (Intel Xeon)."]}